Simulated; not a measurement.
{"formula": "ZnBr2·2H2O", "space_group": "Immm", "property": "band gap", "method": {"name": "HSE06, without phonons or spin–orbit coupling, but for the values that name the coupling", "program": "dft", "known_error": "In our tests on crystals of molecules or rare-gas atoms, HSE06's gap was 2 to 4.6 eV narrower than our G₀W₀'s and 3.8 narrower than one measured band gap, though 0.3 above one edge of absorption."}, "notes": ["The change that spin–orbit coupling makes to the gap is from HSE06 made self-consistent with it."], "structure": {"cell": {"a": 7.594, "b": 10.61, "c": 10.109}, "sites": [["Zn", "2a", 0, 0, 0], ["Zn", "4h", 0, 0.1506, 0.5], ["O", "4g", 0, 0.1961, 0], ["O", "8m", 0.1868, 0, 0.149], ["H", "8l", 0, 0.2484, 0.0788], ["H", "16o", 0.264, 0.0727, 0.1578], ["Br", "4f", 0.2544, 0.5, 0], ["Br", "8l", 0, 0.2853, 0.3108]], "relaxed_in": "r²SCAN+rVV10", "starting_structure": "a measured one from the Crystallography Open Database"}, "values": {"band_gap_eV": 5.04, "gap_type": "direct", "valence_top_at": "Γ", "conduction_bottom_at": "Γ", "least_direct_gap_eV": 5.04, "band_gap_with_spin_orbit_eV": 4.9, "least_direct_gap_with_spin_orbit_eV": 4.9}, "ground_state": {"method": "r²SCAN+rVV10", "program": "dft", "energy_above_hull_meV_per_atom": 1, "band_gap_eV": 4.26, "magnetic_order": "none"}, "notes_on_the_results": {"notes": ["The remaining notes are on the crystal's structure and ground state.", "Its volume ends 5% smaller than in the measured structure from which it began. The calculation leaves out thermal and zero-point expansion."]}, "run_times": {"this_property": ["HSE06 single point with band energies (27 atoms, 16 k-points, bands at 3 k-points): 29 s on 16 vCPUs (AMD EPYC).", "r²SCAN+SOC single point with band energies (27 atoms, 3×3×3 k-mesh, with a search for the band edges over many further k-points): 13 s on 16 vCPUs (AMD EPYC).", "HSE06+SOC single point (27 atoms, 16 k-points): 63 s on 16 vCPUs (AMD EPYC).", "r²SCAN single point (27 atoms, 3×3×3 k-mesh): 10 s on 4 vCPUs (AMD EPYC).", "r²SCAN single point (27 atoms, 96 k-points): 7 s on 16 vCPUs (AMD EPYC).", "r²SCAN single point with band energies (27 atoms, 3×3×3 k-mesh, bands at 45 k-points): 8 s on 16 vCPUs (AMD EPYC).", "r²SCAN single point with band energies (27 atoms, 3×3×3 k-mesh, bands at 5 k-points): 11 s on 4 vCPUs (AMD EPYC).", "Together these used 33 vCPU-minutes."]}}